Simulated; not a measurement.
{"subject": "A step of wet etching: the Si–Si bond of SiF₃–SiH₂BH₃⁻, attacked in water by HF₂⁻, with 3 further water molecules", "context": "The cluster is a free molecule that stands for one site of boron-doped silicon, with no lattice to hold it. The etchant is met in buffered and dilute HF. Clusters and etchants are crossed systematically, so this needn't be a workable etch, and one step's rate isn't a film's etch rate.", "cluster_smiles": "[BH3-][SiH2:2][Si:1](F)(F)F", "etchant_smiles": "[F-:3].F", "numbered_atoms": "1 is the centre, 2 leaves it, and 3 or an atom like it attacks. Protons on N, O, S and halogens are free to move, so the names are of the starting forms.", "total_charge": -2, "method": {"search": "A learned potential (OrbMol-v2), with a correction for the solvent that we fitted to DFT, searched at random for the complexes, intermediates and saddles, with protons passing directly or by way of the other molecules. It kept only paths on which the named etchant breaks the named bond, though a water may bind the centre too, and which leave the cluster's other bonds whole. So an attack by another of the molecules, on another bond or on a capping group may be faster. Most of that search ran on a quicker network that we taught to copy the potential, which then refined the lowest. All structures are closed shells, so no path by way of radicals, or of the solid's own electrons and holes, was searched.", "structures_and_vibrations": "B3LYP-D4 in PySCF, in a C-PCM continuum of water with SMD's radii (but at least 2 Å for metals), then converged the lowest candidates, followed each saddle downhill to both its ends by relaxations in short steps, and gave the vibrations, by differences of its forces. Its basis is def2-SVP on H to F, and def2-TZVP on heavier atoms without the main groups' f functions, with diffuse functions on N, chalcogens and halogens. Every structure, vibration and energy here is from DFT or beyond. ", "energies": "Final energies are single points by PySCF, in the def2-TZVPD basis with density fitting, in SMD's continuum of water at 25 °C, with SMD18's radii for Br and I and at least 2 Å for each metal. Elements past Kr have def2's scalar-relativistic core potentials, and there is no other relativity, no spin–orbit coupling and no counterpoise correction. The second continuum is C-PCM, with 1.2 times the van der Waals radii (1.32 Å for H, and at least 2.4 Å for metals) and no surface tensions. The values in a vacuum are on the same structures. There most ions with two or more negative charges don't bind their last electrons, which only the basis holds in. CCSD(T) is a composite estimate of its basis limit in a vacuum, with ωB97M-V's solvation energy added: Hartree–Fock in quadruple zeta, MP2's correlation extrapolated from triple and quadruple zeta (both by PySCF), and Psi4's DLPNO-CCSD(T) less its local MP2 in triple zeta, with its normal cut-offs, but for a tight one on pairs and looser ones on triples. The bases are jun-cc-pV(n+d)Z for H, B to F and Al to Cl, cc-pwCVnZ for the d block, and aug-cc-pwCVnZ less its highest diffuse shell for the heavier p block, with core potentials from Cu on. The d block's outer cores and the heavier p block's d shells are correlated, and other cores are frozen. On 14 small reactions of ours, the local approximation was 0.014 eV (0.6% of their mean size) from canonical CCSD(T) on average, and at most 0.04 eV (3%), and bound every complex a little too weakly.", "charges_and_bond_orders": "Charges, Wiberg's bond orders (both in intrinsic atomic orbitals) and frontier levels are ωB97M-V's in SMD. Atoms are numbered by their lines in that point's own structure, and angles are in degrees.", "free_energies": "A free energy adds to each method's energy the zero-point and thermal terms of a rigid rotor and harmonic oscillator, with Grimme's free-rotor entropy for soft modes, at 1 mol/L. Each state is the lowest arrangement that was found for it, with no symmetry number or entropy of conformers, so values are for one bond. Changes of conformer and of hydrogen bonds, the moves of protons away from an intermediate's centre or within the reactants' and products' complexes, and a metal's uptake of water are all taken to be fast.", "barriers_and_rates": "The barrier is the largest rise in free energy along the path, from the separate reactants, their complex, or any intermediate that is reached before that rise's top. B3LYP-D4, with estimated thermal terms, judges which minima off the path are so reached. But where such a minimum seemed deep enough to raise the barrier, and its way in lay within about 30 kJ/mol of that top, ωB97M-V at 25 °C settles it for all methods. Every method's barrier is along the path that is lowest by ωB97M-V, which needn't be its own lowest. Rates are Eyring's, with no tunnelling or recrossing. The continuum is that of pure water at 25 °C at every temperature, which is a rough stand-in for a hot or concentrated bath, and its own entropy is counted in the energy. Bringing molecules together costs a gas's entropy here, so a barrier from the separate reactants probably grows too fast with temperature, by roughly 15 kJ/mol in 100 K, and these rates give no reliable activation energy."}, "known_errors": "These calculations missed their check against measurements, in every method. On 31 measured rates of molecules in water, ωB97M-V's barriers are 13 kJ/mol (17%) off on average, which is over a hundredfold in rate. It orders 49 of 53 clearly different pairs of molecules' rates rightly, but its differences are about as far off as the measured ones are large. Against 19 etch rates of Si, Ge and their compounds, each taken as one site's barrier, it's 27 kJ/mol (30%) off, and orders only 16 of 21 clear pairs rightly, so it doesn't predict selectivities. Its 22 activation energies are 30 kJ/mol (51%) too low on average. No molecule tested an oxidation, fluoride's attack on Si, or any bond of Si or Ge but Si–O, and nothing tested HfO₂, ZrO₂, a low-k film or any III–V compound but AlN. For Si–Si and Si–H bonds, ωB97M-V's barriers are 4 kJ/mol (5%) off on average against five etch rates of silicon, in baths with no oxidant. In our own tests, three new searches in place of the one, with an earlier and less thorough way of following them up, moved 102 barriers by 4 kJ/mol (6%) on average, 13 of them by over 10, and by at most 26. Converging and vibrating the structures again in a triple-zeta basis on every atom moved 21 smaller cases' barriers by 1.2 kJ/mol (1.4%) on average, and by at most 4. The forces leave out the grid's response. Adding it, on a finer grid, moved 34 structures' free energies by 0.3 kJ/mol on average (0.4% of a typical barrier), and by at most 3.", "separate_reactants": {"about": "The zero of every level is the cluster alone at 1 mol/L, and the etchant together with its waters at 1 mol/L, each in the continuum. The etchant's waters are arranged as in a further search, for forms with fewer hydrogen bonds, whose softer vibrations lower the free energy. ", "cluster": {"centre": "Si3", "centre's_charge": 1.64, "centre's_neighbours": [{"atoms": "Si3–Si2", "group": "SiH₂(B), which leaves", "length_ang": 2.332, "bond_order": 0.93, "charge": 0.29}, {"atoms": "Si3–F4", "group": "F", "length_ang": 1.619, "bond_order": 0.63, "charge": -0.59, "hydrogen_bonds_accepted": 0, "angle_from_the_leaving_atom": 114}, {"atoms": "Si3–F5", "group": "F", "length_ang": 1.62, "bond_order": 0.63, "charge": -0.59, "hydrogen_bonds_accepted": 0, "angle_from_the_leaving_atom": 118}, {"atoms": "Si3–F6", "group": "F", "length_ang": 1.619, "bond_order": 0.63, "charge": -0.59, "hydrogen_bonds_accepted": 0, "angle_from_the_leaving_atom": 114}], "highest_filled_eV": -9.076, "lowest_empty_eV": 0.891}, "etchant_with_its_waters": {"molecules": "HF₂⁻ + 3 H₂O", "highest_filled_eV": -11.33, "imaginary_modes_counted_as_real_per_cm": ["52i"]}}, "no_barrier": "No whole path from the reactants to the products was found that DFT confirmed, so the barrier is unknown. That doesn't show that the step is slow.", "minima_found": [{"point": "the reactants' complex", "molecules": "BSi₂H₅F₃⁻ + HF₂⁻ + 3 H₂O", "free_energy_at_25_C_kJ_per_mol": {"ωB97M-V": 43.0, "PBE0-D3(BJ)": 39.5, "r²SCAN-D4": 36.4, "LC-ωPBE-D3(BJ)": 45.9, "CCSD(T)": 48.1, "ωB97M-V in C-PCM": 40.9}, "energy_without_thermal_terms_by_ωB97M-V_kJ_per_mol": -22.3, "centre": "Si3", "centre's_charge": 1.63, "centre's_neighbours": [{"atoms": "Si3–Si2", "group": "SiH₂(B), which leaves", "length_ang": 2.332, "bond_order": 0.93, "charge": 0.3}, {"atoms": "Si3–F4", "group": "F", "length_ang": 1.619, "bond_order": 0.64, "charge": -0.58, "hydrogen_bonds_accepted": 0, "angle_from_the_leaving_atom": 117}, {"atoms": "Si3–F5", "group": "F", "length_ang": 1.616, "bond_order": 0.63, "charge": -0.58, "hydrogen_bonds_accepted": 0, "angle_from_the_leaving_atom": 115}, {"atoms": "Si3–F6", "group": "F", "length_ang": 1.622, "bond_order": 0.62, "charge": -0.58, "hydrogen_bonds_accepted": 0, "angle_from_the_leaving_atom": 115}], "imaginary_modes_counted_as_real_per_cm": ["20i"]}, {"point": "the products' complex", "molecules": "SiH₂OF₅⁻ + BSiH₆⁻ + 2 H₂O", "free_energy_at_25_C_kJ_per_mol": {"ωB97M-V": -122.7, "PBE0-D3(BJ)": -95.5, "r²SCAN-D4": -125.3, "LC-ωPBE-D3(BJ)": -103.3, "CCSD(T)": -117.7, "ωB97M-V in C-PCM": -124.7}, "energy_without_thermal_terms_by_ωB97M-V_kJ_per_mol": -208.8, "centre": "Si3", "centre's_charge": 2.01, "centre's_neighbours": [{"atoms": "Si3–Si2", "group": "SiH₃(B), which leaves", "length_ang": 6.324, "bond_order": 0, "charge": 0.52}, {"atoms": "Si3–F4", "group": "F", "length_ang": 1.687, "bond_order": 0.51, "charge": -0.65, "hydrogen_bonds_accepted": 0}, {"atoms": "Si3–F5", "group": "F", "length_ang": 1.719, "bond_order": 0.48, "charge": -0.62, "hydrogen_bonds_accepted": 1}, {"atoms": "Si3–F6", "group": "F", "length_ang": 1.687, "bond_order": 0.51, "charge": -0.65, "hydrogen_bonds_accepted": 0}, {"atoms": "Si3–F7", "group": "F", "length_ang": 1.69, "bond_order": 0.52, "charge": -0.65, "hydrogen_bonds_accepted": 0}, {"atoms": "Si3–F8", "group": "F", "length_ang": 1.68, "bond_order": 0.53, "charge": -0.64, "hydrogen_bonds_accepted": 0}, {"atoms": "Si3–O11", "group": "OH₂", "length_ang": 1.899, "bond_order": 0.39, "charge": -0.69, "hydrogen_bonds_accepted": 0}]}], "net_reaction": {"about": "That bond's reaction with the neutral reagent, between separate molecules in the continuum with no explicit water, each at 1 mol/L but for water, which is pure. Against eight measured equilibria, ωB97M-V's net reactions are 28 kJ/mol (109%) too favourable for the four in which HF replaces a borate's OH, and 6 (47%) off on average for the rest. Against the NBS tables (Wagman et al., J. Phys. Chem. Ref. Data 11, Suppl. 2, 1982), ωB97M-V in SMD hydrates a lone HF 14 kJ/mol (43%) too weakly, and a water 4 kJ/mol (16%) too strongly, which by itself makes the side with HF too high.", "smiles": "F + [BH3-][SiH2][Si](F)(F)F >> F[Si](F)(F)F + [BH3-][SiH3]", "free_energy_at_25_C_kJ_per_mol": {"ωB97M-V": -105.6, "PBE0-D3(BJ)": -89.4, "r²SCAN-D4": -109.7, "LC-ωPBE-D3(BJ)": -93.1, "CCSD(T)": -110.7, "ωB97M-V in C-PCM": -105.6}, "energy_without_thermal_terms_by_ωB97M-V_kJ_per_mol": -96.4}, "other_saddles_or_held_points": {"about": "These are the structures' own B3LYP-D4 energies, with no thermal terms, above the reactants' complex. None is on the paths above.", "list": [{"between": ["the reactants' complex", "an adduct"], "is_a_saddle": true, "energy_kJ_per_mol": 5.1, "changing_bonds_ang": ["Si–F 2.25"]}, {"between": ["an adduct", "a side reaction's product"], "is_a_saddle": true, "energy_kJ_per_mol": 13.2, "changing_bonds_ang": ["B–H 1.33", "Si–F 2.63", "Si–H 1.57", "Si–F 2.66"]}, {"between": ["an adduct", "an adduct"], "is_a_saddle": true, "energy_kJ_per_mol": 19.5, "changing_bonds_ang": ["Si–F 2.61"]}, {"between": ["an adduct", "an adduct"], "is_a_saddle": true, "energy_kJ_per_mol": 31.3, "changing_bonds_ang": ["Si–F 2.20", "F–H 1.15", "O–H 1.20"]}, {"between": ["an adduct", "a side reaction's product"], "is_a_saddle": true, "energy_kJ_per_mol": 43.5, "changing_bonds_ang": ["B–H 1.45", "F–H 1.56"]}, {"between": ["an adduct", "a side reaction's product"], "is_a_saddle": true, "energy_kJ_per_mol": 74.1, "changing_bonds_ang": ["B–H 1.58", "O–H 1.30"]}]}, "starts_in_the_search": 22831, "doubts": ["With a charge of -2, the continuum's errors are likely to be much larger than usual."], "series": ["SiF₃ bound to a substituted Si, in which what changes is the group that leaves", "SiF₃–SiH₂BH₃⁻ with each etchant"], "structures_ang": {"the separate cluster": ["B 0.691 -1.728 -0.351", "Si -0.611 -0.224 -0.657", "Si -0.169 1.593 0.735", "F 1.333 2.183 0.599", "F -1.087 2.918 0.575", "F -0.286 1.270 2.318", "H 1.826 -1.302 -0.575", "H 0.404 -2.642 -1.129", "H 0.584 -2.096 0.821", "H -0.623 0.468 -1.987", "H -2.063 -0.440 -0.350"], "the reactants' complex": ["B 1.182 -2.623 0.824", "Si -0.552 -2.400 1.818", "Si -1.594 -0.371 1.333", "F -2.970 -0.032 2.115", "F -0.688 0.936 1.618", "F -2.023 -0.178 -0.220", "F 0.147 3.676 -0.311", "F 1.993 2.441 0.221", "O -1.637 2.361 -1.791", "O 1.897 0.062 -1.013", "O 0.055 0.477 -3.049", "H 0.939 -2.596 -0.383", "H 1.683 -3.700 1.149", "H 1.919 -1.690 1.150", "H -1.681 -3.345 1.536", "H -0.519 -2.312 3.314", "H 1.075 3.057 -0.039", "H -2.053 1.711 -1.205", "H -0.999 2.849 -1.215", "H 1.744 -0.660 -0.374", "H 1.936 0.894 -0.487", "H 0.693 0.290 -2.323", "H -0.546 1.153 -2.668"], "the products' complex": ["B -1.142 1.011 1.135", "Si -1.486 2.467 2.481", "Si 2.390 -1.441 -0.634", "F 2.248 -1.644 -2.303", "F 0.995 -2.422 -0.414", "F 2.383 -1.092 1.016", "F 3.700 -0.398 -0.860", "F 3.393 -2.776 -0.454", "O -0.624 -0.172 -2.704", "O -1.634 -1.724 -0.684", "O 1.240 0.056 -0.843", "H -1.143 1.499 0.004", "H -2.027 0.152 1.237", "H -0.044 0.503 1.392", "H -0.483 3.588 2.480", "H -1.506 2.032 3.921", "H -0.717 -2.038 -0.532", "H -1.122 0.655 -2.795", "H -1.158 -0.728 -2.081", "H -1.751 -1.019 -0.015", "H -2.798 3.186 2.327", "H 0.689 0.289 -0.055", "H 0.598 0.013 -1.618"]}, "run_times": ["search by a learned potential (OrbMol-v2) plus a model of solvation, 5 runs (11 to 23 atoms): 18 to 1,315 s each on 16 vCPUs (AMD EPYC, Intel Xeon).", "convergence of saddles, with the descents to their ends, by B3LYP-D4 in C-PCM water, in PySCF, 17 runs (23 atoms): 70 to 2,180 s each on 8 vCPUs (AMD EPYC, Intel Xeon).", "relaxation of the lowest candidates by B3LYP-D4 in C-PCM water, in PySCF, 6 runs (23 atoms): 298 to 768 s each on 8 vCPUs (AMD EPYC, Intel Xeon).", "vibrations by B3LYP-D4 in C-PCM water, in PySCF, 2 runs (23 atoms): 492 to 1,091 s each on 16 vCPUs (Intel Xeon).", "relaxation of the lowest candidates by B3LYP-D4 in C-PCM water, in PySCF, 5 runs (2 to 12 atoms): 12 to 105 s each on 4 vCPUs (AMD EPYC, Intel Xeon).", "vibrations by B3LYP-D4 in C-PCM water, in PySCF, 5 runs (2 to 12 atoms): 7 to 207 s each on 4 vCPUs (AMD EPYC).", "search by a learned potential (OrbMol-v2) plus a model of solvation, 3 runs (2 to 8 atoms): 11 to 22 s each on 4 vCPUs (AMD EPYC, Intel Xeon).", "def2-TZVPD single points in PySCF, in four functionals in SMD water, and in ωB97M-V also in C-PCM and a vacuum, 7 runs (2 to 23 atoms): 11 to 918 s each on 4 vCPUs (AMD EPYC, Intel Xeon)."]}